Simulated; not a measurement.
{"formula": "Sc2Co2Si", "space_group": "C2/c", "property": "magnetic moments under pressure", "method": {"name": "r²SCAN, from cells of slightly less and more volume with the shape and atoms relaxed, at 0 K", "program": "dft", "known_error": "In our tests of r²SCAN on three strongly magnetic metals, the net moment's fall with pressure was within 12% of the measured one in two of them, but three times too small in YFe₂, and in 29 crystals whose d ln m/d ln V was 1 or more, another meta-GGA found no magnetic order in half, and typically differed by a factor of two in the rest."}, "notes": ["The remaining notes are on the crystal's structure and ground state.", "r²SCAN puts the magnetic metals Cr, Fe and Co too low in energy beside many of their compounds, so one that has been made can seem unstable, most of all where that element is among its competing phases.", "r²SCAN can give a metal moments that are too large, or that the real one lacks, and can choose the wrong order."], "structure": {"cell": {"a": 8.654, "b": 5.052, "c": 7.147, "beta": 103.69}, "sites": [["Sc", "8f", 0.148, 0.1468, 0.1471], ["Co", "8f", 0.1365, 0.3585, 0.5029], ["Si", "4e", 0, 0.6315, 0.25]], "relaxed_in": "r²SCAN", "starting_structure": "a calculated one from the Alexandria database"}, "values": {"log_moment_slope_with_log_volume": 3.66, "hydrostatic_bulk_modulus_GPa": 123}, "ground_state": {"method": "r²SCAN", "program": "dft", "energy_above_hull_meV_per_atom": 80, "magnetic_order": "antiferromagnetic"}, "notes_on_the_results": {"notes": ["With 2% less and more volume (steps of 0.02 in ln V), and the shape and atoms relaxed, in the same magnetic order, the pressure changes by +2.56 and −2.35 GPa, which is a bulk modulus of 123 GPa. Each 1% of volume changes a by 0.25%, b by 0.42% and c by 0.32%, and the angles too.", "The integral of the spin density's size, which is 0.49 μB per atom, changes by −7.29% when squeezed and by +7.35% when stretched, so d ln m/d ln V is 3.66."]}, "run_times": {"this_property": ["r²SCAN relaxation in a fixed cell, 7 runs (10 atoms, 588 k-points, spin-polarised): from 1.7 min (1 step) to 4.8 min (4 steps) on 16 vCPUs (Intel Xeon), summing to 18 min."]}}